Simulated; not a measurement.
{"formula": "Li2SnSe3", "space_group": "Cc", "property": "point defect", "of": {"defect": "interstitial Se"}, "method": {"name": "DD-RSH-CAM supercell at one k-point, with the atoms held where r²SCAN+rVV10 left them after a search in PBEsol, and corrected for its size", "program": "VASP 6.6.1, with our DFT code for the band gap and the permittivities, and pydefect 0.10.1 for the correction"}, "notes": ["Charges from +2 to −2 were calculated, in a supercell of 48 atoms whose images lie 10.6 Å apart. There, at one mean-value k-point, away from Γ, VASP relaxed 16 defect structures with PBEsol, and then, with r²SCAN+rVV10, the best at each charge that the defect held. A relaxation stops, often at its first step in the second functional, once it is predicted to gain under 4 meV more in the first or 8 meV in the second, and that gain is counted. One that runs out of steps may have up to 50 meV left. The size correction (after Kumagai and Oba) uses a static permittivity of 7.1 to 9.6 by axis.", "VASP then ran DD-RSH-CAM on six of the defect's structures and on the perfect cell, with the atoms held. Those are the states that were stable in r²SCAN or might become so, and the hybrid hasn't tested any other charge. The valence-band top is the perfect cell's highest level, moved by r²SCAN's step from its k-point to the true top, and the gap of 2.9 eV is DD-RSH-CAM's by our DFT code. These values leave out spin–orbit coupling, which narrows the ground state's gap by 0.07 eV. DD-RSH-CAM's share of exact exchange falls from 100% at short range to 19% at long range, which is the inverse of the crystal's electronic permittivity, and is half way between at 0.4 Å.", "Each charge's spin was chosen at a k-point that splits degenerate levels, and in PBEsol unless another came close there, so a higher one may be the true one. Only its likeliest places were calculated, so a lower one may have been missed. Only the nearest neighbours are listed, so longer bonds may be left out.", "The remaining notes are on the crystal's structure and ground state.", "The gap in r²SCAN+rVV10 is typically 20 to 30% too narrow, by our tests."], "caution": "Some of these results are doubtful; see the notes after them.", "structure": {"cell": {"a": 12.522, "b": 7.21, "c": 7.826, "beta": 120.98}, "sites": [["Li", "4a", 0, 0.0658, 0], ["Li", "4a", 0.1739, 0.4123, 0.5264], ["Sn", "4a", 0.3172, 0.0852, -0.0068], ["Se", "4a", 0.1235, 0.0972, 0.3746], ["Se", "4a", 0.2921, 0.4174, 0.897], ["Se", "4a", 0.4575, 0.0797, 0.3828]], "relaxed_in": "r²SCAN+rVV10", "starting_structure": "a measured one from the Crystallography Open Database"}, "values": {"host_band_gap_eV": 2.88, "stable_charges": [2, 1, 0, -2], "transition_levels": [{"charges": "+2/+1", "above_valence_band_eV": 1.0, "below_conduction_band_eV": 1.88}, {"charges": "+1/0", "above_valence_band_eV": 1.26, "below_conduction_band_eV": 1.62}, {"charges": "0/-2", "above_valence_band_eV": 2.69, "below_conduction_band_eV": 0.19}]}, "ground_state": {"method": "r²SCAN+rVV10", "program": "our DFT code", "energy_above_hull_meV_per_atom": 0, "magnetic_order": "none"}, "notes_on_the_results": {"notes": ["As the Fermi level rises through the gap, the defect's charge goes from +2 to +1, then 0, then −2. (+2/+1) lies 1.00 eV above the valence-band top and 1.88 eV below the conduction-band bottom. (+1/0) lies 1.26 eV above the valence-band top and 1.62 eV below the conduction-band bottom. (0/−2) lies 2.69 eV above the valence-band top and 0.19 eV below the conduction-band bottom. It takes more than one electron at once (negative U), and there the charge −1 lies 0.18 eV higher.", "Counting from the valence-band top, the study from r²SCAN+rVV10's energies, in HSE06's gap of 2.2 eV, has (+2/+1) at 0.55 eV; (+1/0) at 0.78 eV; (0/−2) at 2.13 eV. That puts (+2/+1) 1.66 eV, (+1/0) 1.43 eV and (0/−2) 0.07 eV below HSE06's conduction-band bottom.", "At a charge of −2, it has 2 Se at 2.46 to 2.94 Å, 1 Sn at 2.64 Å and 1 Li at 2.78 Å, and one Sn atom has moved 1.3 Å off its site. At a charge of 0, it has 3 Li at 2.44 to 2.77 Å and 2 Se at 2.51 to 2.73 Å, and one Li atom has moved 1.3 Å away from it. At a charge of +1, with one unpaired electron and 76% of the atoms' spin on two Se, it has 1 Se at 2.31 Å and 1 Li at 2.48 Å, and one Se atom has moved 1.1 Å away from it. At a charge of +2, it has 2 Se at 2.37 to 2.41 Å and 1 Li at 2.58 Å, and one Li atom has moved 1.1 Å away from it.", "At a charge of +2 at least one starting structure didn't settle, or rearranged the whole cell, and is left out. That near the conduction-band bottom, and at so high a charge, (0/−2) may not lie in the gap at all, given the error of the correction for the cell's size."], "on_the_method": {"known_error": "This sort of defect wasn't checked systematically, but donors' levels deeper than 0.1 eV were 0.4 eV from measured ones on average, and anion vacancies' 0.2 eV."}}, "run_times": {"this_property": ["Our DFT code, r²SCAN DFPT permittivity and Born charges with their ground state (12 atoms, 48 k-points, further k-points of its own for the field's response): 75 s on 16 vCPUs (AMD EPYC).", "Our DFT code, RPA@r²SCAN dielectric matrix at one q-point with its ground state (12 atoms, 3 k-points, 1,264 empty bands, 150 eV screening cutoff): 51 s on 16 vCPUs (AMD EPYC).", "Our DFT code, DD-RSH-CAM single point (12 atoms, 36 k-points): 62 s on 16 vCPUs (AMD EPYC).", "Our DFT code, r²SCAN single point, 2 runs (12 atoms): 12 s (36 k-points) and 18 s (5×5×5 k-mesh) on 4 vCPUs (AMD EPYC 9R45).", "Our DFT code, r²SCAN single point with band energies, 3 runs (12 atoms): from 23 s (36 k-points, bands at 5 k-points) to 43 s (36 k-points, bands at 75 k-points) on 4 vCPUs (Intel Xeon), summing to 99 s.", "Our DFT code, HSE06 single point (12 atoms, 36 k-points): 84 s on 16 vCPUs (Intel Xeon).", "Our DFT code, r²SCAN DFPT Γ-point phonons, permittivity and Born charges with their ground state (12 atoms, 48 k-points, further k-points of its own for the field's response): 95 s on 16 vCPUs (AMD EPYC).", "pydefect, finite-size charge corrections, 28 runs: 1 to 3 s each on 4 vCPUs (AMD EPYC), summing to 48 s.", "Its runs, timed or not, include those on the perfect crystal, and the semilocal search for the defect's structures."]}}